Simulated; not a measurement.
{"formula": "La5Sb2As2", "space_group": "Cmce", "property": "relaxed structure and formation energy", "method": {"name": "r²SCAN+rVV10", "program": "dft"}, "notes": ["A learned potential took the relaxation's first steps, and DFT finished it. No distortion of lower symmetry was looked for, except any that an order of spins or orbitals brings, so the crystal may be unstable against one.", "The values with spin–orbit coupling rest on a further run, with no atom moved. All the others leave it out.", "The hull is built from a list of measured and predicted phases of these elements, in the same method. Most of those were relaxed by a learned potential and then loosely by DFT, which in a few left the potential's cell as it was.", "The states at the Fermi level are averaged over about 0.1 eV.", "A label such as La1 counts that element's sites, in the structure's order.", "The formation energy is relative to double hcp La, rhombohedral Sb and grey As.", "Our list of phases has no other structure of this formula, so none was compared."], "values": {"formation_energy_eV_per_atom": -1.43, "energy_above_hull_meV_per_atom": 88, "cohesive_energy_eV_per_atom": 5.08, "band_gap_eV": 0.0, "states_at_fermi_level_per_eV_per_atom": 0.89, "unenhanced_sommerfeld_coefficient_mJ_per_K2_per_mol_of_atoms": 2.11, "density_g_per_cm3": 6.55, "volume_Å3_per_atom": 30.67, "magnetic_order": "none", "formation_energy_with_spin_orbit_eV_per_atom": -1.433, "band_gap_with_spin_orbit_eV": 0.0, "states_at_fermi_level_with_spin_orbit_per_eV_per_atom": 0.89, "dimensions_of_bonding": 3, "is_polar": false, "nearest_neighbours_Å": {"La–As": 3.08, "La–Sb": 3.2}, "neighbours": {"La1": "4 As (2 at 3.16 and 2 at 3.20 Å), 2 Sb at 3.20 Å and 8 La (4 at 3.74 and 4 at 3.77 Å)", "La2": "3 As (1 at 3.08, 1 at 3.28 and 1 at 3.29 Å), 3 Sb (1 at 3.27, 1 at 3.32 and 1 at 3.36 Å) and 3 La (1 at 3.73, 1 at 3.74 and 1 at 3.77 Å)", "Sb": "7 La at 3.20 to 3.36 Å", "As": "8 La at 3.08 to 3.29 Å"}, "lowest_mixture_of_other_formulas": [{"formula": "LaAs", "space_group": "Fm-3m", "share_of_atoms": 0.444, "formation_energy_eV_per_atom": -1.834, "structure_is_from": "the Materials Project"}, {"formula": "La4Sb3", "space_group": "I-43d", "share_of_atoms": 0.389, "formation_energy_eV_per_atom": -1.338, "structure_is_from": "the Materials Project"}, {"formula": "La2Sb", "space_group": "I4/mmm", "share_of_atoms": 0.167, "formation_energy_eV_per_atom": -1.091, "structure_is_from": "the Materials Project"}], "energy_above_that_mixture_meV_per_atom": 88}, "structure": {"cell": {"a": 15.898, "b": 8.278, "c": 8.388}, "sites": [["La", "4a", 0, 0, 0], ["La", "16g", 0.1297, 0.1594, 0.3425], ["Sb", "8d", 0.2015, 0, 0], ["As", "8f", 0, 0.1485, 0.6476]], "relaxed_in": "r²SCAN+rVV10", "before_relaxation": {"source": "a calculated one from the Alexandria database", "space_group": "Cmce", "cell": {"a": 15.959, "b": 8.3, "c": 8.401}, "sites": [["La", "4a", 0, 0, 0], ["La", "16g", 0.1297, 0.1602, 0.341], ["Sb", "8d", 0.2019, 0, 0], ["As", "8f", 0, 0.1468, 0.6464]]}}, "notes_on_the_results": {"notes": ["Through its 4 As, La1 shares edges with 8 La, and corners with 12 La (La–As–La 136 to 137°). Through its 3 As, La2 shares a face with 1 La, edges with 4 La, and corners with 10 La (La–As–La 88 to 145°). That count leaves out Sb.", "No lower state came from starting with parallel or opposed spins. The first, coarse run had moments, which died in the relaxation."], "on_the_method": {"known_error": "On compounds with a large volume per atom in our tests, it missed measured formation enthalpies by 0.06 eV per atom and volumes by 1.7% on average. Its competing phases and elements may have used any of our builds. Put on one zero, their energies agreed within 0.13 meV per atom in nine of ten, but about one magnetic run in fifty ended in another state."}}, "run_times": {"relaxation_and_ground_state": ["The learned potential PET-MAD, first guess at the structure, which DFT may not use (18 atoms): 16 s on 4 vCPUs (AMD EPYC).", "r²SCAN+rVV10 single point (18 atoms, 16 k-points, spin-polarised): 42 s on 4 vCPUs (Intel Xeon).", "r²SCAN+rVV10 single point, 11 runs: from 13 s (18 atoms, 72 k-points, light settings) to 81 s (18 atoms, 72 k-points, spin-polarised, light settings) on 16 vCPUs (Intel Xeon), summing to 7.1 min.", "r²SCAN+rVV10 relaxation, 2 runs (18 atoms, 90 k-points, spin-polarised, 5 steps): 90 s to 3.8 min each on 16 vCPUs (Intel Xeon).", "r²SCAN+rVV10 single point with band energies (18 atoms, 90 k-points, bands at 100 k-points): 55 s on 16 vCPUs (Intel Xeon).", "r²SCAN+rVV10 single point with density of states (18 atoms, 36 k-points, 288-point k-mesh for the density of states): 32 s on 16 vCPUs (Intel Xeon).", "r²SCAN+rVV10+SOC single point with density of states (18 atoms, 36 k-points, 288-point k-mesh for the density of states): 2.1 min on 16 vCPUs (Intel Xeon).", "Together these used 4.3 vCPU-hours."]}}